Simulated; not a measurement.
{"material": "amorphous GaNdO₃ on InGaAs₂", "family": "amorphous insulators on silicon, germanium and other cubic channels", "design": {"channel": "InGaAs2", "host": "Ga", "guest": "Nd", "share": 0.5, "nitrogen": 0}, "what": "one periodic stack of amorphous GaNdO₃ and InGaAs₂(001), with two interfaces", "formula": "Ga53In24Nd29As40O99", "method": "A stack is periodic, with two abrupt interfaces on InGaAs₂(001), and has no native oxide, interlayer, hydrogen or fixed charge. Both of the channel's faces end in Ga and In. The insulator has just enough extra anions to take the electrons of the faces' cut bonds. The channel is an unstrained, ordered cell of eight atoms, and not a random alloy. The insulator was melted and quenched between the faces by the learned potential PET-MAD, with every mass set to 25 u, under restraints that keep the channel whole, its back bonds free of anions, the anions apart and the film unpolarised. Then r²SCAN relaxed it for up to about eight steps at one k-point, with the channel's inner planes held, and lined up the two sides by the potentials at their atoms. The insulator's edges are medians over 6 cells of the glass alone, which PET-MAD quenched and r²SCAN relaxed. They are from PBE0 with 1/ε∞ of exact exchange, in one snapshot of PET-MAD's zero-point and 300 K vibrations. The channel's edges are HSE06's at r²SCAN's lattice, with the valence edge raised as spin–orbit coupling raises r²SCAN's. The code is our DFT code, but for the channel's lattice and spin–orbit shift and the glass's ε∞, which are VASP's.", "check_against_measurements": {"summary": "This method failed its check, against internal photoemission from one group on 12 channels and photoemission from seven groups on silicon. Between channels, a change in the insulator's conduction edge over the channel's valence edge was 0.68 eV off (root mean square), where 0.5 was allowed and predicting no change gives 0.70. A change of insulator was 0.69 eV off for electrons, against 0.64, and 0.87 for holes, against 0.92. Without silica, both were about twice as far off as predicting no change. Against internal photoemission, the conduction edges of insulators other than silica lay 0.5 eV too low on silicon, on average, and 0.5 eV too high on germanium. Barriers for holes were 0.7 eV too high on average, and Al₂O₃'s and HfO₂'s on silicon 0.9 to 2.3 eV too high. Nine of the alloy channels weren't compared, SiGe among them. The channel's gap, which the barrier for electrons subtracts, is unchecked, as are the density, the permittivity and the bonds.", "properties": {}}, "known_limit": "Where our DFT code holds a lanthanide's 4f shell in the core, it uses pslibrary's PAW files with an added f projector. That projector was set by agreement with VASP, so a repeat in VASP isn't wholly independent.", "caveats": ["The potential feels no long-range field, and it sets where the ions near the interface end up, and so the interface's dipole. Melting eight pairs again in r²SCAN moved their mean barriers by up to 0.7 eV, and the standard errors leave that out.", "A stack has a gap if r²SCAN gives it over 0.3 eV at its one k-point. The others are averaged in, and the mean is unsound if they are the majority.", "The learned potential treated Nd as La. DFT has Nd with its 4f shell in the core, so the edges leave out any 4f levels.", "By our own rule, a cell is partly crystallised if its cations' strongest Bragg peak is over half a perfect crystal's. Glassy ones have 0.15 to 0.4 of it, and some lie between.", "The hybrid's gaps of these glasses can miss those of real films by about 2 eV either way. Silica's is 9.9 eV against a measured 8.9 (Afanas'ev and Stesmans, 2000)."], "this_stack": {"electron_barrier_ev": 2.264, "hole_barrier_ev": 2.378, "r2scan_gap_at_one_k_point_ev": 1.359}, "mean_of_all_stacks": {"electron_barrier_ev": 2.08, "hole_barrier_ev": 2.563, "percent_with_a_gap": 100.0}, "partly_crystallised": false, "strongest_bragg_peak_of_the_cations": 0.152, "mean_atom_of_the_channel_faces": {"bonds_to_insulator_anions": 2.125, "bonds_to_insulator_cations": 0.0, "bonds_along_the_face": 0.0, "share_with_under_four_bonds": 0.0}, "largest_force_left_ev_angstrom": 0.129, "quench_ps": 14.1, "structure_from_learned_potential": {"lattice_angstrom": [[11.782, 0.0, 0.0], [0.0, 11.782, 0.0], [0.0, 0.0, 33.586]], "sites_fractional": [["Ga", 0.9891, 0.9849, 0.4234], ["In", 0.198, 0.2041, 0.4344], ["Ga", 0.0074, 0.5297, 0.4441], ["In", 0.2754, 0.7815, 0.4389], ["Ga", 0.5012, 0.9787, 0.441], ["In", 0.725, 0.2018, 0.447], ["Ga", 0.5614, 0.5376, 0.4451], ["In", 0.7684, 0.7632, 0.4335], ["As", 0.1093, 0.3797, 0.3975], ["As", 0.3857, 0.1226, 0.4007], ["As", 0.1228, 0.8645, 0.3885], ["As", 0.3983, 0.626, 0.4003], ["As", 0.6244, 0.3691, 0.4029], ["As", 0.8774, 0.1326, 0.393], ["As", 0.6183, 0.8758, 0.3924], ["As", 0.8944, 0.6272, 0.3932], ["Ga", 0.9996, 0.2568, 0.3503], ["In", 0.2559, 0.0045, 0.3501], ["Ga", 0.0019, 0.747, 0.3476], ["In", 0.2542, 0.5021, 0.3535], ["Ga", 0.4997, 0.2539, 0.3541], ["In", 0.7502, 0.0019, 0.3491], ["Ga", 0.4995, 0.7489, 0.351], ["In", 0.7511, 0.4951, 0.3529], ["As", 0.1151, 0.125, 0.3069], ["As", 0.385, 0.375, 0.3069], ["As", 0.1151, 0.625, 0.3069], ["As", 0.385, 0.875, 0.3069], ["As", 0.6151, 0.125, 0.3069], ["As", 0.885, 0.375, 0.3069], ["As", 0.6151, 0.625, 0.3069], ["As", 0.885, 0.875, 0.3069], ["Ga", 0.0, 0.0, 0.2631], ["In", 0.25, 0.25, 0.2631], ["Ga", 0.0, 0.5, 0.2631], ["In", 0.25, 0.75, 0.2631], ["Ga", 0.5, 0.0, 0.2631], ["In", 0.75, 0.25, 0.2631], ["Ga", 0.5, 0.5, 0.2631], ["In", 0.75, 0.75, 0.2631], ["As", 0.1151, 0.375, 0.2192], ["As", 0.385, 0.125, 0.2192], ["As", 0.1151, 0.875, 0.2192], ["As", 0.385, 0.625, 0.2192], ["As", 0.6151, 0.375, 0.2192], ["As", 0.885, 0.125, 0.2192], ["As", 0.6151, 0.875, 0.2192], ["As", 0.885, 0.625, 0.2192], ["Ga", 0.0, 0.25, 0.1754], ["In", 0.25, 0.0, 0.1754], ["Ga", 0.0, 0.75, 0.1754], ["In", 0.25, 0.5, 0.1754], ["Ga", 0.5, 0.25, 0.1754], ["In", 0.75, 0.0, 0.1754], ["Ga", 0.5, 0.75, 0.1754], ["In", 0.75, 0.5, 0.1754], ["As", 0.1151, 0.125, 0.1315], ["As", 0.385, 0.375, 0.1315], ["As", 0.1151, 0.625, 0.1315], ["As", 0.385, 0.875, 0.1315], ["As", 0.6151, 0.125, 0.1315], ["As", 0.885, 0.375, 0.1315], ["As", 0.6151, 0.625, 0.1315], ["As", 0.885, 0.875, 0.1315], ["Ga", 0.0018, 0.9957, 0.088], ["In", 0.2481, 0.2568, 0.0865], ["Ga", 0.0074, 0.4926, 0.0892], ["In", 0.256, 0.7454, 0.0861], ["Ga", 0.4991, 0.0017, 0.0905], ["In", 0.7498, 0.2521, 0.0864], ["Ga", 0.498, 0.4995, 0.0863], ["In", 0.7544, 0.7484, 0.0894], ["As", 0.134, 0.4002, 0.0422], ["As", 0.393, 0.1256, 0.0458], ["As", 0.1133, 0.8661, 0.0429], ["As", 0.3917, 0.6238, 0.0371], ["As", 0.6184, 0.3834, 0.0388], ["As", 0.8967, 0.1303, 0.0432], ["As", 0.6246, 0.8866, 0.0487], ["As", 0.8952, 0.6242, 0.0485], ["Ga", 0.0341, 0.2531, 0.0055], ["In", 0.2331, 0.0173, 0.0083], ["Ga", 0.0045, 0.732, 0.9982], ["In", 0.2404, 0.5516, 0.9823], ["Ga", 0.5123, 0.2386, 0.9992], ["In", 0.7521, 0.0127, 0.0027], ["Ga", 0.5357, 0.7489, 0.0053], ["In", 0.7506, 0.5348, 0.0013], ["O", 0.5322, 0.6499, 0.8908], ["Ga", 0.0096, 0.7074, 0.767], ["Ga", 0.7409, 0.2586, 0.5475], ["O", 0.1254, 0.408, 0.7913], ["Nd", 0.2123, 0.69, 0.8639], ["O", 0.8147, 0.7364, 0.5781], ["O", 0.4184, 0.8682, 0.4663], ["Nd", 0.4466, 0.4364, 0.911], ["O", 0.8149, 0.2864, 0.6897], ["Ga", 0.5545, 0.1357, 0.6069], ["O", 0.4827, 0.8227, 0.9607], ["O", 0.1416, 0.1543, 0.9855], ["O", 0.1534, 0.467, 0.5419], ["Ga", 0.5591, 0.1064, 0.7588], ["Ga", 0.7616, 0.7845, 0.9528], ["O", 0.8227, 0.9149, 0.8315], ["Ga", 0.478, 0.8517, 0.6152], ["O", 0.0857, 0.6306, 0.9673], ["O", 0.0535, 0.3212, 0.7002], ["Nd", 0.2069, 0.907, 0.5877], ["O", 0.9295, 0.7333, 0.5027], ["O", 0.3637, 0.3864, 0.7791], ["Nd", 0.7865, 0.5855, 0.5304], ["Ga", 0.6499, 0.0122, 0.5244], ["O", 0.0447, 0.1148, 0.7356], ["Nd", 0.9097, 0.905, 0.8905], ["O", 0.223, 0.0219, 0.6463], ["Nd", 0.6656, 0.4226, 0.713], ["Ga", 0.9071, 0.8876, 0.5077], ["O", 0.4166, 0.8268, 0.6653], ["Ga", 0.3575, 0.497, 0.6718], ["O", 0.8208, 0.1824, 0.8935], ["O", 0.3218, 0.3363, 0.8647], ["Nd", 0.2801, 0.4606, 0.491], ["O", 0.8343, 0.4976, 0.9488], ["O", 0.1049, 0.0577, 0.4533], ["O", 0.487, 0.0066, 0.6226], ["Nd", 0.021, 0.465, 0.9206], ["O", 0.4449, 0.252, 0.6084], ["O", 0.0074, 0.5228, 0.6509], ["O", 0.5527, 0.8445, 0.8267], ["Ga", 0.6879, 0.8892, 0.8047], ["Nd", 0.9197, 0.0579, 0.5903], ["Ga", 0.7559, 0.6579, 0.7819], ["O", 0.345, 0.2059, 0.6884], ["O", 0.1547, 0.7211, 0.7936], ["O", 0.0166, 0.8643, 0.7562], ["O", 0.2369, 0.8633, 0.7195], ["O", 0.1814, 0.7414, 0.643], ["O", 0.8689, 0.253, 0.5803], ["O", 0.6308, 0.4125, 0.9283], ["O", 0.2234, 0.41, 0.9453], ["Ga", 0.5205, 0.692, 0.8361], ["Nd", 0.7312, 0.8801, 0.6857], ["Nd", 0.4885, 0.4249, 0.5643], ["O", 0.6378, 0.1383, 0.5598], ["O", 0.4919, 0.1843, 0.8085], ["Nd", 0.8999, 0.046, 0.7798], ["O", 0.6108, 0.0576, 0.4733], ["Ga", 0.0854, 0.7081, 0.5093], ["O", 0.3761, 0.6509, 0.8233], ["Nd", 0.8468, 0.4098, 0.6256], ["Nd", 0.2152, 0.2644, 0.7464], ["O", 0.3472, 0.6263, 0.7054], ["Ga", 0.0784, 0.4792, 0.6963], ["O", 0.602, 0.0324, 0.7073], ["O", 0.3531, 0.5808, 0.5405], ["O", 0.0029, 0.1356, 0.6501], ["Ga", 0.717, 0.853, 0.5852], ["O", 0.6322, 0.2375, 0.7398], ["O", 0.9034, 0.825, 0.9724], ["O", 0.9054, 0.8101, 0.6775], ["O", 0.1114, 0.7211, 0.5628], ["O", 0.4458, 0.563, 0.6262], ["Ga", 0.2892, 0.7517, 0.6815], ["O", 0.9039, 0.6593, 0.8028], ["Nd", 0.5181, 0.0208, 0.9398], ["Nd", 0.7266, 0.5573, 0.8878], ["O", 0.3622, 0.3094, 0.5307], ["Ga", 0.4301, 0.3248, 0.822], ["O", 0.0051, 0.064, 0.8477], ["O", 0.1329, 0.2135, 0.5728], ["O", 0.7709, 0.5194, 0.7567], ["O", 0.1972, 0.2086, 0.8123], ["O", 0.4255, 0.0238, 0.7604], ["O", 0.1683, 0.2731, 0.49], ["O", 0.7618, 0.9641, 0.6211], ["Nd", 0.4198, 0.9994, 0.8295], ["O", 0.599, 0.6147, 0.5645], ["O", 0.9134, 0.5032, 0.5728], ["O", 0.833, 0.0651, 0.7087], ["O", 0.8033, 0.2249, 0.4998], ["O", 0.0737, 0.2861, 0.8788], ["O", 0.5534, 0.0737, 0.8791], ["O", 0.4324, 0.2479, 0.9519], ["Nd", 0.1888, 0.2315, 0.6374], ["Nd", 0.2321, 0.5806, 0.5926], ["Nd", 0.7719, 0.2931, 0.9488], ["O", 0.2207, 0.9574, 0.8081], ["Nd", 0.933, 0.4493, 0.7991], ["O", 0.8733, 0.237, 0.8117], ["O", 0.1409, 0.5127, 0.8626], ["O", 0.5519, 0.3746, 0.8524], ["Ga", 0.7045, 0.1581, 0.6968], ["O", 0.2615, 0.0506, 0.529], ["O", 0.6149, 0.2127, 0.6532], ["Nd", 0.4777, 0.7232, 0.5228], ["O", 0.6557, 0.6252, 0.8219], ["O", 0.1093, 0.8558, 0.8959], ["Nd", 0.0046, 0.3524, 0.5314], ["O", 0.5926, 0.8849, 0.5506], ["O", 0.3582, 0.8433, 0.8878], ["O", 0.6615, 0.6497, 0.4674], ["O", 0.8031, 0.7403, 0.9025], ["O", 0.0265, 0.9673, 0.5306], ["Ga", 0.2388, 0.9332, 0.9082], ["O", 0.7155, 0.9365, 0.9475], ["O", 0.8773, 0.91, 0.4537], ["O", 0.9659, 0.3044, 0.96], ["O", 0.1841, 0.8279, 0.491], ["O", 0.2716, 0.4191, 0.6331], ["O", 0.6854, 0.3964, 0.5596], ["Ga", 0.5937, 0.6173, 0.6206], ["O", 0.3771, 0.7988, 0.5787], ["Ga", 0.1565, 0.0781, 0.8355], ["O", 0.4874, 0.4977, 0.4897], ["O", 0.303, 0.004, 0.9514], ["O", 0.6167, 0.7773, 0.6266], ["O", 0.0264, 0.9094, 0.6147], ["O", 0.6971, 0.5305, 0.6494], ["Nd", 0.3896, 0.0067, 0.6915], ["O", 0.6756, 0.0446, 0.7917], ["Ga", 0.944, 0.2118, 0.861], ["O", 0.1301, 0.6094, 0.4679], ["Ga", 0.1533, 0.983, 0.4985], ["Ga", 0.1763, 0.3584, 0.8415], ["O", 0.6655, 0.6827, 0.9795], ["O", 0.2295, 0.4454, 0.7101], ["O", 0.326, 0.6214, 0.9286], ["Ga", 0.2462, 0.2074, 0.5343], ["O", 0.723, 0.7991, 0.7601], ["O", 0.4799, 0.4098, 0.6891], ["Nd", 0.271, 0.5567, 0.7676], ["Nd", 0.0552, 0.9489, 0.6827], ["Ga", 0.1735, 0.8642, 0.7694], ["O", 0.8786, 0.4483, 0.8651], ["Nd", 0.2367, 0.2211, 0.9292], ["Ga", 0.4637, 0.2764, 0.6627], ["O", 0.6372, 0.1485, 0.9802], ["O", 0.0451, 0.5769, 0.7393], ["Nd", 0.6658, 0.2049, 0.8436], ["O", 0.9211, 0.4764, 0.4844], ["Nd", 0.9694, 0.7098, 0.6208], ["Ga", 0.9508, 0.1976, 0.6976], ["O", 0.2546, 0.0664, 0.8783], ["O", 0.7953, 0.9589, 0.5367], ["Ga", 0.4306, 0.7345, 0.9203]]}, "structure_after_r2scan": {"lattice_angstrom": [[11.782, 0.0, 0.0], [0.0, 11.782, 0.0], [0.0, 0.0, 33.586]], "sites_fractional": [["Ga", 0.9825, 0.9864, 0.4242], ["In", 0.1918, 0.2013, 0.4377], ["Ga", 0.9949, 0.5178, 0.4452], ["In", 0.2654, 0.7789, 0.4409], ["Ga", 0.4959, 0.9667, 0.4426], ["In", 0.7155, 0.1971, 0.45], ["Ga", 0.5403, 0.5488, 0.4442], ["In", 0.7757, 0.7498, 0.4408], ["As", 0.1064, 0.3748, 0.3982], ["As", 0.3802, 0.1179, 0.4031], ["As", 0.116, 0.8632, 0.3897], ["As", 0.391, 0.6343, 0.3969], ["As", 0.6122, 0.3676, 0.4055], ["As", 0.8716, 0.1357, 0.3943], ["As", 0.6226, 0.8656, 0.396], ["As", 0.891, 0.6228, 0.3933], ["Ga", 0.9976, 0.2545, 0.3508], ["In", 0.2531, 0.0017, 0.3515], ["Ga", 0.9986, 0.7446, 0.3481], ["In", 0.2516, 0.4995, 0.3541], ["Ga", 0.4954, 0.2504, 0.3555], ["In", 0.7467, 0.9982, 0.3512], ["Ga", 0.5017, 0.7525, 0.3507], ["In", 0.7452, 0.49, 0.3548], ["As", 0.1151, 0.125, 0.3069], ["As", 0.385, 0.375, 0.3069], ["As", 0.1151, 0.625, 0.3069], ["As", 0.385, 0.875, 0.3069], ["As", 0.6151, 0.125, 0.3069], ["As", 0.885, 0.375, 0.3069], ["As", 0.6151, 0.625, 0.3069], ["As", 0.885, 0.875, 0.3069], ["Ga", 0.0, 0.0, 0.2631], ["In", 0.25, 0.25, 0.2631], ["Ga", 0.0, 0.5, 0.2631], ["In", 0.25, 0.75, 0.2631], ["Ga", 0.5, 0.0, 0.2631], ["In", 0.75, 0.25, 0.2631], ["Ga", 0.5, 0.5, 0.2631], ["In", 0.75, 0.75, 0.2631], ["As", 0.1151, 0.375, 0.2192], ["As", 0.385, 0.125, 0.2192], ["As", 0.1151, 0.875, 0.2192], ["As", 0.385, 0.625, 0.2192], ["As", 0.6151, 0.375, 0.2192], ["As", 0.885, 0.125, 0.2192], ["As", 0.6151, 0.875, 0.2192], ["As", 0.885, 0.625, 0.2192], ["Ga", 0.0, 0.25, 0.1754], ["In", 0.25, 0.0, 0.1754], ["Ga", 0.0, 0.75, 0.1754], ["In", 0.25, 0.5, 0.1754], ["Ga", 0.5, 0.25, 0.1754], ["In", 0.75, 0.0, 0.1754], ["Ga", 0.5, 0.75, 0.1754], ["In", 0.75, 0.5, 0.1754], ["As", 0.1151, 0.125, 0.1315], ["As", 0.385, 0.375, 0.1315], ["As", 0.1151, 0.625, 0.1315], ["As", 0.385, 0.875, 0.1315], ["As", 0.6151, 0.125, 0.1315], ["As", 0.885, 0.375, 0.1315], ["As", 0.6151, 0.625, 0.1315], ["As", 0.885, 0.875, 0.1315], ["Ga", 0.0006, 0.9943, 0.0866], ["In", 0.2465, 0.2579, 0.086], ["Ga", 0.0057, 0.4943, 0.0878], ["In", 0.2544, 0.7464, 0.0846], ["Ga", 0.4968, 0.0033, 0.0894], ["In", 0.7487, 0.2524, 0.0854], ["Ga", 0.4964, 0.5001, 0.0849], ["In", 0.7521, 0.7505, 0.0882], ["As", 0.1277, 0.3948, 0.0404], ["As", 0.3869, 0.1252, 0.0441], ["As", 0.1087, 0.8635, 0.0403], ["As", 0.3846, 0.6193, 0.0353], ["As", 0.6146, 0.3802, 0.0372], ["As", 0.8922, 0.1269, 0.0421], ["As", 0.6177, 0.8857, 0.047], ["As", 0.8914, 0.6246, 0.0468], ["Ga", 0.0254, 0.2489, 0.0017], ["In", 0.2267, 0.018, 0.0052], ["Ga", 0.9977, 0.7275, 0.9939], ["In", 0.2274, 0.539, 0.9789], ["Ga", 0.502, 0.2392, 0.996], ["In", 0.7413, 0.0166, 0.0008], ["Ga", 0.5284, 0.746, 0.0034], ["In", 0.7478, 0.5314, 0.9993], ["O", 0.5163, 0.6348, 0.8879], ["Ga", 0.9898, 0.7003, 0.7642], ["Ga", 0.7164, 0.2539, 0.5501], ["O", 0.0918, 0.3982, 0.7898], ["Nd", 0.2005, 0.6805, 0.8615], ["O", 0.7937, 0.7234, 0.5783], ["O", 0.4099, 0.858, 0.4684], ["Nd", 0.434, 0.4303, 0.9051], ["O", 0.7935, 0.2732, 0.6883], ["Ga", 0.5297, 0.1265, 0.6089], ["O", 0.4756, 0.814, 0.9573], ["O", 0.1314, 0.1501, 0.9804], ["O", 0.1232, 0.4644, 0.5456], ["Ga", 0.5388, 0.0899, 0.758], ["Ga", 0.7532, 0.7828, 0.9514], ["O", 0.8096, 0.9005, 0.8282], ["Ga", 0.4584, 0.8401, 0.6177], ["O", 0.074, 0.6214, 0.9637], ["O", 0.0313, 0.3164, 0.6897], ["Nd", 0.1848, 0.8959, 0.5898], ["O", 0.9022, 0.7313, 0.5], ["O", 0.3265, 0.3726, 0.7808], ["Nd", 0.7584, 0.5712, 0.5328], ["Ga", 0.6305, 0.0036, 0.5272], ["O", 0.0227, 0.1162, 0.7353], ["Nd", 0.9024, 0.8908, 0.8868], ["O", 0.2029, 0.0128, 0.6462], ["Nd", 0.647, 0.4023, 0.7102], ["Ga", 0.8905, 0.8886, 0.5085], ["O", 0.3956, 0.8152, 0.6672], ["Ga", 0.34, 0.4881, 0.6736], ["O", 0.7959, 0.1813, 0.8905], ["O", 0.3006, 0.3218, 0.8647], ["Nd", 0.2558, 0.4584, 0.4976], ["O", 0.8217, 0.4953, 0.9456], ["O", 0.0987, 0.0539, 0.4553], ["O", 0.4663, 0.9955, 0.625], ["Nd", 0.0075, 0.454, 0.9181], ["O", 0.4168, 0.2405, 0.6117], ["O", 0.0039, 0.5247, 0.6464], ["O", 0.5345, 0.8319, 0.8248], ["Ga", 0.6716, 0.8755, 0.8033], ["Nd", 0.8976, 0.05, 0.5911], ["Ga", 0.7343, 0.6442, 0.7779], ["O", 0.317, 0.1917, 0.6914], ["O", 0.1343, 0.7124, 0.7931], ["O", 0.9972, 0.8607, 0.7559], ["O", 0.2115, 0.8613, 0.718], ["O", 0.1599, 0.7379, 0.6419], ["O", 0.8428, 0.2478, 0.5839], ["O", 0.6166, 0.414, 0.9237], ["O", 0.1972, 0.399, 0.9426], ["Ga", 0.5028, 0.6779, 0.8332], ["Nd", 0.7121, 0.8719, 0.6863], ["Nd", 0.4583, 0.4163, 0.5733], ["O", 0.6158, 0.1297, 0.5623], ["O", 0.4671, 0.1654, 0.8064], ["Nd", 0.8771, 0.0383, 0.7792], ["O", 0.5996, 0.0506, 0.4754], ["Ga", 0.0613, 0.703, 0.5096], ["O", 0.3571, 0.6366, 0.8211], ["Nd", 0.8476, 0.4027, 0.6297], ["Nd", 0.1844, 0.258, 0.7457], ["O", 0.3139, 0.6167, 0.7066], ["Ga", 0.0673, 0.4745, 0.693], ["O", 0.58, 0.0189, 0.7063], ["O", 0.3356, 0.5618, 0.549], ["O", 0.9828, 0.1207, 0.65], ["Ga", 0.6987, 0.8421, 0.5866], ["O", 0.6134, 0.223, 0.7401], ["O", 0.8993, 0.8213, 0.9674], ["O", 0.8873, 0.8016, 0.6782], ["O", 0.0842, 0.7147, 0.5631], ["O", 0.4388, 0.5505, 0.631], ["Ga", 0.2644, 0.7446, 0.682], ["O", 0.883, 0.6443, 0.7979], ["Nd", 0.5117, 0.0104, 0.9381], ["Nd", 0.714, 0.5564, 0.8868], ["O", 0.342, 0.3078, 0.5335], ["Ga", 0.4029, 0.3043, 0.8203], ["O", 0.9849, 0.0556, 0.8462], ["O", 0.1083, 0.2154, 0.5747], ["O", 0.7471, 0.5033, 0.7539], ["O", 0.175, 0.2003, 0.8108], ["O", 0.4095, 0.9997, 0.7596], ["O", 0.1499, 0.2715, 0.4923], ["O", 0.7457, 0.9546, 0.6215], ["Nd", 0.402, 0.9827, 0.8282], ["O", 0.5796, 0.6058, 0.5665], ["O", 0.8848, 0.4842, 0.5717], ["O", 0.8123, 0.051, 0.7093], ["O", 0.7902, 0.2194, 0.5036], ["O", 0.0522, 0.2783, 0.8777], ["O", 0.5337, 0.0603, 0.877], ["O", 0.4185, 0.2545, 0.9496], ["Nd", 0.167, 0.2171, 0.6388], ["Nd", 0.1986, 0.5707, 0.5956], ["Nd", 0.7541, 0.2923, 0.9438], ["O", 0.2043, 0.9471, 0.8081], ["Nd", 0.9031, 0.4378, 0.7983], ["O", 0.8493, 0.2278, 0.8099], ["O", 0.1284, 0.5046, 0.8611], ["O", 0.529, 0.3549, 0.8487], ["Ga", 0.6831, 0.1437, 0.6968], ["O", 0.2399, 0.047, 0.5341], ["O", 0.589, 0.203, 0.6551], ["Nd", 0.4549, 0.7094, 0.5272], ["O", 0.641, 0.6138, 0.8204], ["O", 0.098, 0.8448, 0.893], ["Nd", 0.9783, 0.3456, 0.5334], ["O", 0.5751, 0.8732, 0.552], ["O", 0.3423, 0.8291, 0.8854], ["O", 0.6547, 0.6385, 0.4695], ["O", 0.7869, 0.7362, 0.9007], ["O", 0.0095, 0.9632, 0.5329], ["Ga", 0.2275, 0.9242, 0.9061], ["O", 0.7042, 0.9336, 0.9467], ["O", 0.8702, 0.9131, 0.4542], ["O", 0.9442, 0.3016, 0.9596], ["O", 0.1653, 0.8222, 0.4923], ["O", 0.2551, 0.4131, 0.6336], ["O", 0.6468, 0.3888, 0.5534], ["Ga", 0.5843, 0.6064, 0.6226], ["O", 0.3558, 0.791, 0.5808], ["Ga", 0.1379, 0.069, 0.8342], ["O", 0.4418, 0.5375, 0.4848], ["O", 0.2981, 0.9974, 0.9485], ["O", 0.6008, 0.7676, 0.6295], ["O", 0.0033, 0.9023, 0.6153], ["O", 0.6885, 0.5108, 0.6486], ["Nd", 0.3676, 0.9938, 0.6921], ["O", 0.6596, 0.0329, 0.791], ["Ga", 0.9231, 0.2041, 0.859], ["O", 0.1131, 0.6018, 0.4704], ["Ga", 0.1381, 0.978, 0.5012], ["Ga", 0.1547, 0.35, 0.8397], ["O", 0.6614, 0.6816, 0.9797], ["O", 0.2101, 0.4304, 0.711], ["O", 0.3161, 0.6074, 0.9267], ["Ga", 0.2248, 0.2057, 0.5375], ["O", 0.701, 0.7872, 0.7572], ["O", 0.4578, 0.3962, 0.6927], ["Nd", 0.239, 0.5439, 0.7676], ["Nd", 0.033, 0.9419, 0.6828], ["Ga", 0.1539, 0.8566, 0.7691], ["O", 0.8618, 0.4445, 0.8638], ["Nd", 0.2328, 0.2148, 0.9252], ["Ga", 0.4371, 0.2628, 0.6665], ["O", 0.6255, 0.1485, 0.9758], ["O", 0.0372, 0.5757, 0.735], ["Nd", 0.6428, 0.1909, 0.8407], ["O", 0.9036, 0.4664, 0.4842], ["Nd", 0.9481, 0.7113, 0.621], ["Ga", 0.9298, 0.1889, 0.6963], ["O", 0.2384, 0.0578, 0.8764], ["O", 0.778, 0.9542, 0.5382], ["Ga", 0.4186, 0.7229, 0.9182]]}, "definitions": "The barrier for holes is the channel's valence edge less the insulator's, and that for electrons is the insulator's conduction edge less the channel's. By our own rule, the glass's valence edge passes over one filled level for every 20 anions, which in oxides usually puts it 0.2 to 0.7 eV under the highest, and with nitrogen can put it further. Its conduction edge passes over up to as many empty levels that are spread over fewer than ten atoms.", "run_times": ["r²SCAN and HSE06 on the channel's crystal in our DFT code (8 atoms): 279 s on 16 vCPUs (AMD EPYC).", "melt, quench and vibrations of the glass with PET-MAD, 6 runs (105 atoms): 993 to 2,172 s each on 4 vCPUs (AMD EPYC, Intel Xeon).", "r²SCAN relaxation of the glass in our DFT code, 6 runs (105 atoms): 308 to 794 s each on 16 vCPUs (AMD EPYC, Intel Xeon).", "levels of the glass in our DFT code, once with HSE06 and twice with dielectric-dependent PBE0, 6 runs (105 atoms): 303 to 572 s each on 16 vCPUs (AMD EPYC, Intel Xeon).", "melt and quench of the insulator on the channel with PET-MAD, 10 runs (245 atoms): 1,145 to 1,378 s each on 16 vCPUs (AMD EPYC).", "r²SCAN relaxation of the stack in our DFT code, 10 runs (245 atoms): 418 to 848 s each on 16 vCPUs (AMD EPYC, Intel Xeon)."]}